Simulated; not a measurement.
{"formula": "Ta5GeB2", "space_group": "I4/mcm", "property": "surface energy and work function", "of": {"face": "(0 0 1)", "termination": "half a plane of Ge, with 2 Ta at 1.31 Å beneath it as cut"}, "method": {"name": "r²SCAN on a slab", "program": "dft", "known_error": "In our r²SCAN tests, work functions were 0.2 eV too low on average and up to 0.7 (37 faces of 16 crystals), and five elements' mean surface energies within 21% of measurement; compounds' are untested."}, "notes": ["The surface stress is rough: in our test on one face of a metal, it went from 0.8 to 1.9 N/m with the mesh and the thickness.", "The cut leaves half of one plane on each side, and a face that ends in a whole plane can have very different values.", "The cut breaks 30.7 Ta–Ta (3.01 to 3.34 Å) and 25.6 Ta–Ge (2.67 to 2.90 Å) bonds per nm², for the two new faces together.", "The slab is bare and stoichiometric. A learned potential (PET-OMat) chose its cut and starting positions, from which r²SCAN relaxed it. A reconstruction may have been missed, and no other thickness was tried.", "The values leave out spin–orbit coupling."], "values": {"surface_energy_J_per_m2": 2.66, "work_function_eV": 4.57, "tensile_surface_stress_averaged_over_directions_N_per_m": 3.6, "outer_atoms_move_out_from_slab_middle_A": {"Ge": -0.06}}, "structure": {"cell": {"a": 6.248, "c": 11.614}, "sites": [["Ta", "4c", 0, 0, 0], ["Ta", "16l", 0.166, 0.666, 0.1373], ["Ge", "4a", 0, 0, 0.25], ["B", "8h", 0.3803, 0.8803, 0]], "relaxed_in": "r²SCAN", "starting_structure": "a calculated one from the Materials Project", "slab": {"atoms": 64, "thickness_A": 11.6, "surface_cell": {"a": 8.84, "b": 8.84, "gamma": 90.0}}}, "ground_state": {"method": "r²SCAN", "program": "dft", "energy_above_hull_meV_per_atom": 0, "magnetic_order": "none"}, "notes_on_the_results": {"notes": ["Another cut of this face gives 2.74 J/m², as the mean of its two sides."]}, "run_times": {"this_property": ["The learned potential PET-OMat, first guess at the structure, which DFT may not use (16 atoms): 9 s on 4 vCPUs (Intel Xeon).", "The learned potential PET-OMat, screening and relaxations of candidate slabs, 3 runs (at most 112 atoms): from 62 s (1 face) to 4.9 min (13 faces) on 16 vCPUs (Intel Xeon), summing to 7.1 min.", "r²SCAN relaxation in a fixed cell (32 atoms, 36 k-points, cell with vacuum, 5 steps): 3.0 min on 4 vCPUs (Intel Xeon Platinum 8175M).", "r²SCAN relaxation in a fixed cell, 5 runs (cell with vacuum): from 43 s (64 atoms, 25 k-points, 6 steps) to 2.9 min (96 atoms, 20 k-points, 7 steps) on 16 vCPUs, summing to 8.6 min.", "r²SCAN single point, 5 runs: from 69 s (16 atoms, 972 k-points) to 4.2 min (32 atoms, 588 k-points) on 4 vCPUs, summing to 12 min.", "r²SCAN single point, 7 runs: from 35 s (16 atoms, 960 k-points) to 4.7 min (32 atoms, 480 k-points) on 16 vCPUs, summing to 16 min.", "Together these used 9.4 vCPU-hours.", "These runs were for 6 cuts of its faces together."]}}